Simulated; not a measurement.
{"formula": "Pb3TiO6", "space_group": "Cmc2_1", "property": "second-order optical susceptibility", "method": {"name": "r²SCAN perturbation theory to third order, for the electrons at low frequency with the ions held", "program": "The DFT code, with our own scripts for the figures over directions", "known_error": "In our tests on CdTe, ZnGeP₂, GaAs and ZnO, whose gaps in r²SCAN are under 1.5 eV, the largest entries were 1.2, 1.2, 1.35 and 3.2 times those measured with infrared light (ZnO's by Zu et al., arXiv:2304.14532), and a smaller entry was far rougher."}, "notes": ["The response has local fields but no excitons, and keeps r²SCAN's own gap, which is about 1.5 eV on its k-mesh, though a mesh can miss the band edges.", "d is half of χ⁽²⁾, in Voigt's notation with x, y and z along a, b and c. Symmetry, and Kleinman's at low frequency, gives the entries that aren't listed, and all change sign in the inverted crystal.", "A powder's d is Kurtz and Perry's root mean square over orientations, which ignores phase matching. The largest d is a size, without its sign.", "Where a cation has a lone pair, as Pb, Bi and Sn can, r²SCAN can greatly overstate the polar distortion, as it did in PbTiO₃ and Sn₂P₂S₆.", "The tests that give the known error had no compound of Pb.", "The values leave out spin–orbit coupling.", "The remaining notes are on the crystal's structure and ground state.", "The gap in r²SCAN is typically 20 to 30% too narrow, by our tests."], "caution": "Some of these results are doubtful; see the notes after them.", "structure": {"cell": {"a": 9.422, "b": 12.106, "c": 5.428}, "sites": [["Pb", "4a", 0, 0.092, 0], ["Pb", "8b", 0.1904, 0.3976, 0.0466], ["Ti", "4a", 0, 0.2729, 0.5668], ["O", "4a", 0, 0.234, 0.2396], ["O", "4a", 0, 0.4166, 0.5878], ["O", "8b", 0.1464, 0.0172, 0.2752], ["O", "8b", 0.1466, 0.2148, 0.7567]], "relaxed_in": "r²SCAN", "starting_structure": "a calculated one from the Alexandria database"}, "values": {"powder_d_pm_per_V": 21.5, "largest_d_with_pump_and_harmonic_polarised_alike_pm_per_V": 35.0, "light_polarised_for_that_d": "at θ = 50° from z and φ = 0° from x", "d_pm_per_V": {"d31": 27.2, "d33": 15.7, "d32": 6.69}, "refractive_indices_for_light_polarised": {"along a": 2.411, "along b": 2.409, "along c": 2.402}, "miller_ratio_pm_per_V": 0.195}, "ground_state": {"method": "r²SCAN", "program": "dft", "energy_above_hull_meV_per_atom": 105, "magnetic_order": "none"}, "notes_on_the_results": {"notes": ["Miller's ratio is the powder's d over the cube of the mean linear susceptibility. The run bounds its own numerical error at 0.02 pm/V in an entry of d.", "A vibration at Γ is imaginary, at 76i cm⁻¹, so in r²SCAN the crystal would distort, unless zero-point motion or heat holds it. The values are for the structure as it stands."]}, "run_times": {"this_property": ["r²SCAN DFPT Raman tensors and χ⁽²⁾ with their ground state (20 atoms, 45 k-points, 175-point k-mesh for the density and further k-points of its own for the field's response): 7.2 min on 16 vCPUs (Intel Xeon)."]}}